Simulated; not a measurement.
{"formula": "Sr2FeO3I", "space_group": "P4/nmm", "property": "Bader charges", "method": {"name": "r²SCAN+U+rVV10 (U = 2.5 eV on Fe), with Bader's analysis of the density", "program": "our DFT code", "known_error": "In our tests on over 100 crystals, our DFT code's and VASP's mean charges of an element differed by 0.01 e in the median, and by about 0.3 e at most, in perchlorates, where our DFT code's match a calculation with all the electrons."}, "notes": ["Sites are numbered by element in the order of the structure's list, and are given only where an element's atoms differ by 0.05 e or more.", "A Bader charge is not an oxidation state: in a salt it's usually smaller, and in an alloy it also counts how the atoms share the space.", "Our own script averages the atoms' charges, and gives any maximum of the density on a bond between two like atoms of a non-metal or metalloid to those atoms.", "The values leave out spin–orbit coupling.", "The remaining notes are on the crystal's structure and ground state.", "In our tests on oxides, the gap in r²SCAN with a U missed measured ones by 0.5 eV on average, and was about as often too wide as too narrow.", "With spin–orbit coupling a gap in r²SCAN+U+rVV10 is usually too narrow, so it needn't be nearer the real one than the gap without.", "r²SCAN+U+rVV10 can choose the wrong magnetic order, or give one to a crystal that really has none."], "caution": "The crystal's structure or ground state is in some doubt; see the notes after the results.", "values": {"mean_charges_e": {"Sr": 1.57, "Fe": 1.78, "O": -1.39, "I": -0.74}, "charges_of_unlike_sites_e": {"Sr1": 1.59, "Sr2": 1.54}, "mean_basin_volumes_Å3": {"Sr": 16.7, "Fe": 8.4, "O": 14.3, "I": 44.1}}, "structure": {"origin_choice": 2, "cell": {"a": 3.956, "c": 16.45}, "sites": [["Sr", "2c", 0.25, 0.25, 0.0833], ["Sr", "2c", 0.25, 0.25, 0.2961], ["Fe", "2c", 0.25, 0.25, 0.8208], ["O", "2c", 0.25, 0.25, 0.9357], ["O", "4f", 0.75, 0.25, 0.1986], ["I", "2c", 0.25, 0.25, 0.5973]], "relaxed_in": "r²SCAN+U+rVV10 (U = 2.5 eV on Fe)", "starting_structure": "a calculated one from the Open Quantum Materials Database"}, "ground_state": {"method": "r²SCAN+U+rVV10", "program": "our DFT code", "energy_above_hull_meV_per_atom": 0, "magnetic_order": "antiferromagnetic"}, "notes_on_the_results": {"notes": ["The remaining notes are on the crystal's structure and ground state.", "The ground state's band edges weren't searched for again with spin–orbit coupling, so its gap with that may be too wide."]}, "run_times": {"this_property": ["Our DFT code, r²SCAN+U+rVV10 single point with Bader charges (28 atoms, 100 k-points, spin-polarised): 99 s on 16 vCPUs (Intel Xeon)."]}}